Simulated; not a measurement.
{"fragment": "H", "formula": "H", "covered_by": "hfac*, 4 in the cell, or 2.5 a nm²", "abbreviations": {"hfac": "hexafluoroacetylacetonate, C5HO2F6"}, "face": "Ir(111)", "about": "Part of a network of reactions for the thermal atomic layer deposition of Ir on itself. The slab was cut from the crystal at rev-vdW-DF2's lattice (a = 3.859 Å), and is 11.1 Å thick, with its lowest 67% of atoms held. In rev-vdW-DF2's tests of this slab with Cl, CO and an adatom, a finer k-mesh than the energies' moved an energy of adsorption by up to 0.02 eV (1.0%), a wider cell (where the site was the same) by 0.05 eV (2.3%), and more held layers by 0.06 eV (2.9%), where the percentages are of those energies' mean size.", "method": "Plane-wave PAW DFT in our DFT code. rev-vdW-DF2 made the structures and vibrations, from starts that learned potentials proposed, and r²SCAN+rVV10, optB88-vdW and RPBE are single points on those structures. optB88-vdW is close kin to rev-vdW-DF2, so their agreement shows little. RPBE has no dispersion, so it binds large fragments too weakly, to the slab and to each other. A star marks what is adsorbed. Energies are electronic, with no zero-point energy unless they say so. PET-MAD ran with D3 dispersion. The slab is Ir150, with its lowest 100 atoms held, in a cell of 1.61 nm² by 30 Å, with a dipole correction. Its k-mesh is 2×2 shifted for structures and 3×3 shifted for energies, which are extrapolated from a Gaussian smearing of 0.2 eV. Each energy had a search for lower electronic states. rev-vdW-DF2's also tested for a magnet, and the other methods have spin only where it found one. In a bond or a structure the slab's atoms are marked (s) and the layer's (l), and z is from the slab's highest atom under the layer alone. Atoms count as bonded within 1.22 times the sum of their covalent radii plus 0.1 Å, and hollows of different stacking aren't told apart. Wavenumbers are with the slab held still, so by the reduced mass the stretch of a bond to one of its atoms is too low, by up to about half where that atom is much the lighter. The layer is held still too, so the stretch of a heavy atom's bond to one of its light atoms can be several times too low. The layer's copies are spectators, and whatever the equation names is added to them. Every structure has that same count, which stay whole on the slab but are arranged anew, and its energy is taken against the layer alone, as its own search arranged it, which needn't be the lowest way. What is added can squeeze the spectators into the rest of a small cell, which can cost more than on a wide face at this coverage. Only a metal atom that is added, bare or in a complex, may bond to spectators, and not if one of its ligands is their like. Any other bond to one counts as another species, and so as another step. Whether such a layer would form, or last at a process's temperature, isn't tested here.", "the_layer_alone_in_rev-vdW-DF2": {"copies_by_their_bonds": {"C to 1 Ir (×2); O to 1 Ir (×2)": 4}}, "known_errors": ["Against 9 binding energies of H, O and small molecules on Ru, Rh and Ir, derived from measurements, the mean absolute error was 0.33 eV (29% of the mean size) in rev-vdW-DF2, 0.49 (43%) in r²SCAN+rVV10, 0.33 (29%) in optB88-vdW and 0.29 (25%) in RPBE. In rev-vdW-DF2, all of them were too strong. RPBE's error is mostly that of NH₃ and two alkanes, which it binds too weakly or not at all. In rev-vdW-DF2, 7 differences between them of over 0.2 eV (0.61 on average) were 25% off, and 100% had the right sign. So rev-vdW-DF2 missed our pass mark (0.2 eV and 25%, with differences under 50% off and 85% right in sign). Trends between faces are barely tested. No measured case had a halogen, a precursor or a large ligand, or was on Mo or a compound.", "That check is of clean faces. Among spectators only two values were checked, water's binding among O on Ru and CO's barrier to burning among O on Rh (with 0.44 of a layer, against the measured 0.5), and the mean absolute error was 0.18 eV (20% of the mean size) in rev-vdW-DF2, 0.33 (37%) in r²SCAN+rVV10, 0.18 (21%) in optB88-vdW and 0.27 (30%) in RPBE. These are too few for a pass.", "A lower arrangement may exist. A fragment that is no step's reactant has seldom had such a start.", "Of 161 random states and tops on covered faces, a search twice as long from another seed found one lower by over 0.1 eV for 29 (18%), by 1.12 eV at most, and only a higher one for 25. It found one for 1 of the 2 that had none.", "In 14 random cases with no spin in the narrower cells, VASP's r²SCAN+rVV10 gave the saddles' heights over their two ends within 0.008 eV of this program's on average (1.0% of their mean size), and 0.04 eV at worst."], "search": "The learned potential PET-MAD relaxed 73 starts, and then 32 changes to the lowest. Some were set aside, as a spectator broke up (12 starts); it bonded to a spectator (4 starts). Another learned potential relaxed the lowest again. DFT relaxed 4 of the proposed structures.", "reaction": "0.5 H2(g) → H*", "its_energy_eV": {"covered": {"rev-vdW-DF2": -0.46, "r²SCAN+rVV10": -0.58, "optB88-vdW": -0.42, "RPBE": -0.25, "range": "0.33 eV, 77% of their mean size (0.16 eV without RPBE)", "signs": "agree"}, "clean": {"rev-vdW-DF2": -0.5, "r²SCAN+rVV10": -0.62, "optB88-vdW": -0.47, "RPBE": -0.37}}, "rise_from_the_clean_face_eV": {"rev-vdW-DF2": 0.04, "r²SCAN+rVV10": 0.04, "optB88-vdW": 0.05, "RPBE": 0.12, "range": "0.08 eV, of values near zero (0.01 eV without RPBE)", "signs": "agree"}, "in_rev-vdW-DF2": {"bonded": "H to 1 Ir", "bonded_on_the_clean_face": "H to 1 Ir", "bonds_to_the_slab_Å": {"H1–Ir(s)": [1.6]}, "bader_charge_e": -0.04, "work_function_eV": {"the_layer_alone": 6.15, "with_it": 6.15}, "wavenumbers_cm-1": "473 545 2164", "to_the_nearest_spectators_Å": ["H1–F(l) 2.45", "H1–O(l) 2.80", "H1–O(l) 2.90"], "structure_Å": "H1 0.00 0.00 1.46; Ir(s) -0.04 0.17 -0.13; F(l) 0.58 0.53 3.77; O(l) -1.10 -2.55 1.83; O(l) -2.86 -0.01 1.98"}, "notes": ["Some of the clean face's values are from a cell of another width."], "run_times": ["a search for a fragment's layers with the learned potential PET-MAD (234 atoms): 5,997 s on 16 vCPUs (AMD EPYC).", "anneals by molecular dynamics, and relaxations with a learned potential, and not DFT (206 atoms): 168 s on one shared H100.", "relaxations with a learned potential, and not DFT, 2 runs (206 to 207 atoms): 2 s each on one shared H100.", "rev-vdW-DF2 relaxation of a slab in our DFT code, 8 runs (206 to 207 atoms): 386 to 1,229 s each on 16 vCPUs (AMD EPYC, Intel Xeon).", "rev-vdW-DF2 single point on a slab in our DFT code, with a search for lower electronic states, 3 runs (206 to 207 atoms): 1,064 to 1,585 s each on 32 vCPUs (AMD EPYC, Intel Xeon).", "a search for a fragment's poses with the learned potential PET-MAD (151 atoms): 114 s on 16 vCPUs (AMD EPYC).", "a search for a fragment's poses among spectators with the learned potential PET-MAD (207 atoms): 1,162 s on 16 vCPUs (AMD EPYC).", "r²SCAN+rVV10 single point on a slab in our DFT code, with a search for lower electronic states, 2 runs (206 to 207 atoms): 869 to 1,016 s each on 32 vCPUs (Intel Xeon).", "optB88-vdW single point on a slab in our DFT code, with a search for lower electronic states, 2 runs (206 to 207 atoms): 188 to 229 s each on 32 vCPUs (AMD EPYC).", "RPBE single point on a slab in our DFT code, with a search for lower electronic states, 2 runs (206 to 207 atoms): 146 to 179 s each on 32 vCPUs (AMD EPYC).", "rev-vdW-DF2 single point on a slab in our DFT code, with a search for lower electronic states (206 atoms): 130 s on 16 vCPUs (AMD EPYC).", "rev-vdW-DF2 force constants of an adsorbate by finite differences in our DFT code (207 atoms): 623 s on 16 vCPUs (Intel Xeon)."]}